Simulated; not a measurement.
{"what": "The passage of one F atom through graphene with a six-atom hole (one ring) whose 6 rim atoms each carry one F.", "series": ["Non-metal atoms through graphene with a six-atom hole (one ring) whose 6 rim atoms each carry one F (the atom changes)", "F atoms through openings in graphene (the opening changes)"], "method": "Plane-wave PAW DFT in VASP 6.6.1, with Gaussian smearing of 0.05 eV, and a correction of the energy for the cell's dipole. Structures, and every value that names no other method, are from r²SCAN+rVV10 on a shifted 2×2 k-mesh, at its own lattice constant. Structures, paths and vibrations are on quicker settings (450 eV, coarser grids and softer datasets), and the values under energies are single points at 500 eV. At each minimum and top the next lower total moment was tried too. So was the next higher, if the free guest and the empty sheet have that much, if moments were opposed, or if the gap for turning a spin was under 1.2 eV. Where a low-lying state had two or more unpaired electrons on separate atoms, one start with those opposed was tried as well. The values of HSE06+D3(BJ), rev-vdW-DF2, RPBE+D3(0) are single points at those structures, from r²SCAN+rVV10's lowest spin state and any of another total within 0.4 eV, and not their own minima or saddles. D3 is added by the library dftd3, with no three-body term. Each value under energies includes the change that r²SCAN+rVV10 gave on a shifted 4×4 k-mesh. The periodic cell is neutral, with one guest, and the sheet free-standing, with no substrate or field. Spin is collinear, with no spin–orbit coupling. Energies are static, with no zero-point or thermal terms, except where they say so.", "search": "The learned potential PET-MAD-S 1.6 proposed the structures: it dropped the atom on up to ten spots of each face (or of one, where they're alike) and put it at 16 random places in the sheet, all within 2.3 Å of the defect's middle, and relaxed 3 ways through, of which 1 had its minima relaxed in DFT. The minima and tops given here were then relaxed in r²SCAN+rVV10, with every atom free and the cell fixed, by our own optimiser. A hop's images were roughly relaxed across it, each with a spring to its proposed place, and its saddle was then converged with no spring. A saddle's order was tested only in the guest's own vibrations. The atom was also dropped into the widest channel in r²SCAN+rVV10 itself, and straight over the potential's best landing if that lay within the sheet and no other drop had reached it. The potential disfavours an unbonded atom, so DFT also tried it in the widest straight channel, which promised no lower way. The path is the lowest over all those hops, which may be joined through copies by symmetry. Hops that looked far lower than the highest weren't climbed. No path was tried on which the atom stays behind in place of one of the sheet's, or carries one away, so a lower route may exist.", "lab_check": "This kind missed its only measured barrier: r²SCAN+rVV10 gives 4.2 eV for H through flat graphene, four times the 1.0 eV that one lab infers for it (Sun et al., arXiv:1912.09220), perhaps of another process. H's binding to graphene is within 3% of a value inferred from its lifetime on graphite, and Si's bond in graphene's vacancy within 4% of its imaged length. Six of seven observed sites or moments are right. The exception is H on h-BN, which is seen on B in a thin film, and here rests unbonded. Nothing is checked for the chalcogenides, or for a barrier at a defect.", "known_errors": "The search can miss a lower path or minimum. Two random cases that were searched again, harder and from another seed, gave the same within 1 meV, which is too few to say how often. The cell's size is still untested for atoms. The other functionals are at the main one's lattice constant, so part of their spread is strain. In graphene and h-BN, RPBE gains about 0.8 eV for each Å by which the sheet's bonds lengthen in all, which can be most of a low barrier, and rev-vdW-DF2 a third of that. ", "definitions": "A minimum counts if the guest has pulled none of the sheet's atoms from its place and lies within 3.1 Å of the defect's axis, or else only where no other was found. A landing is the lowest such one that an atom dropped from that side relaxed into, which can lie within the sheet, or any lower one on the paths at over 0.5 Å from the middle on that side, if the way from there has the same top. A barrier is the path's top over that landing, so it leaves out the energy to get away again afterwards. The binding energy is the free atom's and the empty sheet's, less that of the deepest minimum that counts, which needn't lie on the path. A height is over the sheet's middle plane, as that lies about the atom. ", "empty_sheet": {"cell": "C66F6", "lattice_constant_A": 2.456, "faces_are_alike": true, "widest_straight_channel_radius_to_the_nuclei_A": 1.73, "buckling_A": 0.47, "cell_moment_muB": 0, "about": "It was relaxed from the lowest form that an earlier search, in our DFT code, had found from starts near the plain cut. One whose atoms have hopped to other sites could be lower.", "largest_move_as_the_opening_relaxed_A": 0.26}, "free_atom_moment_muB": {"r²SCAN+rVV10": 1.0, "HSE06+D3(BJ)": 1.0, "rev-vdW-DF2": 1.0, "RPBE+D3(0)": 1.0}, "outcome": "In r²SCAN+rVV10 the top lies 0.2 eV over the free atom, so a landed atom leaves the sheet more easily than it passes, unless leaving has as high a barrier, which wasn't calculated. The guest is one of the sheet's own elements, so it can fill an empty site, or change places with one of the sheet's atoms. Only its own passage was searched, and such an exchange may be far easier, so no rate is given. On this very path the guest pushes a like atom out of the lower face, and the highest point that was calculated before that lies only 0.9 eV over the landing, in r²SCAN+rVV10 on the quicker settings. So the element probably gets through far more easily than the barrier suggests, which is only that for the same atom to come out.", "energies": {"barrier_from_above_eV": {"r²SCAN+rVV10": 2.82, "HSE06+D3(BJ)": 3.04, "rev-vdW-DF2": 2.5, "RPBE+D3(0)": 2.55}, "binding_energy_eV": {"r²SCAN+rVV10": 2.61, "HSE06+D3(BJ)": 2.39, "rev-vdW-DF2": 2.78, "RPBE+D3(0)": 2.4}, "top_over_the_free_atom_eV": {"r²SCAN+rVV10": 0.2, "HSE06+D3(BJ)": 0.65, "rev-vdW-DF2": -0.28, "RPBE+D3(0)": 0.15}, "deepest_minimum_over_half_a_molecule_of_F₂_eV": {"r²SCAN+rVV10": -1.77, "HSE06+D3(BJ)": -1.64, "rev-vdW-DF2": -1.6, "RPBE+D3(0)": -1.42}, "top_over_half_a_molecule_of_F₂_eV": {"r²SCAN+rVV10": 1.05, "HSE06+D3(BJ)": 1.41, "rev-vdW-DF2": 0.9, "RPBE+D3(0)": 1.12}, "deepest_minimum_over_an_adatom_on_the_perfect_sheet_eV": {"r²SCAN+rVV10": -1.1, "HSE06+D3(BJ)": -1.15, "rev-vdW-DF2": -0.89, "RPBE+D3(0)": -0.87}, "top_over_an_adatom_on_the_perfect_sheet_eV": {"r²SCAN+rVV10": 1.72, "HSE06+D3(BJ)": 1.89, "rev-vdW-DF2": 1.61, "RPBE+D3(0)": 1.68}}, "agreement": {"barrier_from_above": "The 4 functionals span 0.54 eV (19% of r²SCAN+rVV10's value), and agree on the sign.", "binding_energy": "The 4 functionals span 0.39 eV (15% of r²SCAN+rVV10's value), and agree on the sign.", "top_over_the_free_atom": "The 4 functionals span 0.93 eV (465% of r²SCAN+rVV10's value), and differ in sign."}, "the_guest's_vibrations_per_cm": {"about": "Harmonic, and negative where imaginary. The sheet is held still, so the top's lowest, which is taken as the one along the path, can be real. Those under about 100, or 200 for H, are within the noise.", "at_the_landing_from_above": [309, 316, 634], "at_the_top": [-293, 357, 421]}, "what_zero_point_energy_would_add_to_the_barrier_eV": -0.03, "landing_from_above": {"height_A": 1.47, "nearest_neighbours_A": {"C": [1.4]}, "moment_in_the_guest's_paw_sphere_muB": 0.02, "guest_bader_charge_e": -0.63, "largest_move_of_a_sheet_atom_A": 0.8, "cell_moment_muB": {"r²SCAN+rVV10": 1.0, "HSE06+D3(BJ)": 1.0, "rev-vdW-DF2": 0.72, "RPBE+D3(0)": 0.93}}, "top_of_the_path": {"height_A": 0.14, "nearest_neighbours_A": {"C": [1.82, 1.84]}, "moment_in_the_guest's_paw_sphere_muB": 0.02, "guest_bader_charge_e": -0.5, "largest_move_of_a_sheet_atom_A": 1.27, "cell_moment_muB": {"r²SCAN+rVV10": 1.0, "HSE06+D3(BJ)": 1.0, "rev-vdW-DF2": 0.81, "RPBE+D3(0)": 0.91}, "about_the_moments": "On the finer k-mesh r²SCAN+rVV10 gives the cell 0.0 μB, so these moments come partly from the coarser one.", "energy_of_deforming_the_sheet_alone_eV": 3.25}, "held_in_the_widest_channel": {"about": "In r²SCAN+rVV10 on the quicker settings, with the atom held at the height at which that is narrowest, and all else roughly relaxed on a spring. It needn't be a minimum or a saddle.", "over_the_free_atom_eV": 1.2}, "path": {"about": "From above to below, in r²SCAN+rVV10 on the quicker settings and the coarser mesh. Energies count from the landing from above, and the images' include the smearing's entropy. Images are only roughly relaxed, on springs, and can lie a few per cent over a saddle. Of two humps in a hop that mirror each other only one was climbed.", "steps": [{"minimum_eV": 0.0, "height_A": 1.47, "nearest_neighbours_A": {"C": [1.4]}}, {"hop": "climbed", "top_eV": 0.9, "images_height_A": [1.47, 1.27, 1.02, 0.74, 0.05, -0.38, -0.76], "images_eV": [0.0, 0.33, 0.82, 0.9, 0.67, 0.4, 0.27], "images_cell_moment_muB": [1.0, 1.0, 1.0, 1.0, 1.0, 1.0, 1.0]}, {"minimum_eV": 0.27, "height_A": -0.76, "nearest_neighbours_A": {"C": [1.35]}}, {"hop": "climbed", "top_eV": 2.79, "images_height_A": [-0.76, -0.37, -0.03, 0.14, -0.04, 0.38, 0.76], "images_eV": [0.27, 0.43, 1.13, 2.79, 0.78, 0.42, 0.27], "images_cell_moment_muB": [1.0, 1.0, 1.0, 1.0, 1.0, 1.0, 1.0]}, {"minimum_eV": 0.27, "height_A": 0.76, "nearest_neighbours_A": {"C": [1.35]}}, {"hop": "climbed", "top_eV": 0.92, "images_height_A": [0.76, 0.38, -0.05, -0.73, -1.03, -1.28, -1.47], "images_eV": [0.27, 0.41, 0.69, 0.92, 0.83, 0.34, 0.0], "images_cell_moment_muB": [1.0, 1.0, 1.0, 1.0, 1.0, 1.0, 1.0]}, {"minimum_eV": 0.0, "height_A": -1.47, "nearest_neighbours_A": {"C": [1.4]}}], "crosses_this_far_from_the_axis_A": 1.5}, "structures": {"about": "Cartesian positions in Å, from r²SCAN+rVV10, of the guest and then of 24 of the sheet's atoms about its way.", "cell": [[14.737, 0.0, 0.0], [-7.368, 12.762, 0.0], [0.0, 0.0, 14.0]], "empty": ["C 0.00 2.94 0.24", "C 2.47 -2.84 0.01", "C 3.69 -3.55 -0.11", "C 2.55 -1.47 0.24", "C 2.55 1.47 -0.24", "C 3.70 0.72 -0.01", "C 1.23 3.56 0.01", "C 2.47 2.84 -0.01", "C 3.70 -0.72 0.01", "C -3.70 0.72 -0.01", "C -2.47 -2.84 0.01", "C -1.23 -3.56 -0.01", "C -3.70 -0.72 0.01", "C -2.55 -1.47 0.24", "C -2.55 1.47 -0.24", "C 1.23 -4.97 0.11", "C 0.00 -2.94 -0.24", "C 1.23 -3.56 -0.01", "F -1.50 -0.87 0.83", "F -1.50 0.86 -0.82", "F 0.00 1.73 0.83", "F 1.50 0.86 -0.82", "F 1.50 -0.86 0.83", "F 0.00 -1.73 -0.82"], "landing_from_above": ["F 0.00 -2.33 1.86", "C 0.00 2.94 0.17", "C 2.49 -2.85 0.29", "C 3.70 -3.55 0.01", "C 2.60 -1.44 0.42", "C 2.54 1.45 -0.29", "C 3.70 0.71 -0.07", "C 1.23 3.55 -0.08", "C 2.47 2.83 -0.10", "C 3.71 -0.72 0.01", "C -3.70 0.71 -0.07", "C -2.49 -2.85 0.29", "C -1.28 -3.58 0.37", "C -3.71 -0.72 0.02", "C -2.60 -1.44 0.42", "C -2.54 1.45 -0.28", "C 1.24 -4.96 0.23", "C 0.00 -2.84 0.56", "C 1.28 -3.58 0.37", "F -1.65 -0.74 1.04", "F -1.48 0.81 -0.80", "F 0.00 1.75 0.80", "F 1.48 0.81 -0.81", "F 1.65 -0.74 1.04", "F 0.00 -1.79 -0.36"], "top_of_the_path": ["F 0.72 -1.29 0.19", "C -0.02 2.96 0.29", "C 2.48 -2.89 0.13", "C 3.70 -3.56 -0.01", "C 2.52 -1.50 0.52", "C 2.52 1.49 -0.12", "C 3.67 0.72 0.05", "C 1.21 3.57 0.09", "C 2.46 2.86 0.08", "C 3.64 -0.71 0.06", "C -3.71 0.74 -0.13", "C -2.47 -2.82 0.00", "C -1.21 -3.50 0.03", "C -3.71 -0.70 -0.10", "C -2.57 -1.43 0.15", "C -2.55 1.49 -0.33", "C 1.24 -4.98 0.05", "C 0.05 -2.88 -0.35", "C 1.27 -3.58 -0.01", "F -1.52 -0.80 0.69", "F -1.49 0.91 -0.91", "F -0.07 1.76 0.90", "F 1.45 0.86 -0.63", "F 2.21 -1.20 1.82", "F -0.03 -2.33 -1.60"]}, "run_times": ["r²SCAN+rVV10 relaxations of the perfect sheet's unit in VASP, at eight lattice constants (2 atoms): 292 s on 8 vCPUs (AMD EPYC).", "r²SCAN+rVV10 relaxation in VASP, with any trials of other spin states, 7 runs (72 to 73 atoms): 692 to 21,121 s each on 16 vCPUs (AMD EPYC, Intel Xeon).", "a search for resting places and paths, by the learned potential PET-MAD-S 1.6 (73 atoms): 393 s on 8 vCPUs (Intel Xeon).", "r²SCAN+rVV10 relaxation of one image across its path, in VASP, 16 runs (73 atoms): 924 to 10,878 s each on 16 vCPUs (AMD EPYC, Intel Xeon).", "r²SCAN+rVV10 search for a saddle in VASP, with the guest's vibrations and any trials of other spin states there, 3 runs (73 atoms): 2,712 to 14,208 s each on 16 vCPUs (AMD EPYC, Intel Xeon).", "single points in VASP, with any trials of other spin states, by r²SCAN+rVV10, rev-vdW-DF2, RPBE+D3(0), 3 runs (72 to 73 atoms): 3,523 to 8,315 s each on 16 vCPUs (AMD EPYC, Intel Xeon).", "single points in VASP, with any trials of other spin states, by r²SCAN+rVV10, HSE06+D3(BJ), 3 runs (72 to 73 atoms): 2,343 to 4,575 s each on 32 vCPUs (AMD EPYC, Intel Xeon).", "single points in VASP, with any trials of other spin states, by r²SCAN+rVV10, 2 runs (72 to 73 atoms): 3,317 to 5,928 s each on 16 vCPUs (AMD EPYC).", "the guest's vibrations by finite differences, in r²SCAN+rVV10, in VASP (73 atoms): 3,380 s on 16 vCPUs (AMD EPYC).", "single points in VASP, with any trials of other spin states, by r²SCAN+rVV10, rev-vdW-DF2, RPBE+D3(0), 2 runs (1 to 2 atoms): 195 to 366 s each on 8 vCPUs (AMD EPYC).", "single points in VASP, with any trials of other spin states, by r²SCAN+rVV10, HSE06+D3(BJ), 2 runs (1 to 2 atoms): 161 to 342 s each on 8 vCPUs (AMD EPYC).", "single points in VASP, with any trials of other spin states, by r²SCAN+rVV10 (1 atoms): 207 s on 8 vCPUs (AMD EPYC).", "r²SCAN+rVV10 relaxation in VASP, with any trials of other spin states (2 atoms): 161 s on 8 vCPUs (Intel Xeon)."]}